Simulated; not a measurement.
{"formula": "HgCd7Te8", "space_group": "F-43m", "property": "refractive index and optical absorption", "method": {"name": "r²SCAN+rVV10 by independent particles, moved to HSE06's gap, without excitons, local fields, phonons or spin–orbit coupling", "program": "dft", "known_error": "In our tests on 54 crystals with direct gaps over 1.2 eV, it missed the refractive index measured below the gap by 3% on average, while Abbe numbers were about a quarter too high, and absorption near the edge was often only half the measured."}, "notes": ["The onsets share the error of HSE06's gap. In our tests on 150 semiconductors to which it gave 1 to 4 eV, HSE06 missed the measured gap by 0.3 eV on average, and was up to about 1 eV too narrow in ionic ones.", "The remaining notes are on the crystal's structure and ground state.", "Without spin–orbit coupling, a narrow gap in r²SCAN+rVV10 of a compound of Sb, Te, Hg or Tl can be too wide as well as too narrow.", "With spin–orbit coupling a gap in r²SCAN+rVV10 is usually too narrow, so it needn't be nearer the real one than the gap without."], "caution": "Some of these results are doubtful; see the notes after them.", "values": {"refractive_index_at_long_wavelengths": 2.77, "electronic_permittivity": 7.66, "refractive_index_at_589_nm": 3.07, "abbe_number": null, "onset_of_direct_absorption_at_1_per_μm_eV": 1.3, "onset_above_band_gap_eV": 0.03, "onset_of_direct_absorption_at_10_per_μm_eV": 2.5, "direct_absorption_at_589_nm_per_μm": 6.0, "efficiency_of_an_ideal_solar_cell_0.5_μm_thick_by_direct_absorption_percent": 31.4}, "structure": {"cell": {"a": 13.037}, "sites": [["Hg", "4a", 0, 0, 0], ["Cd", "4b", 0.5, 0.5, 0.5], ["Cd", "24g", 0.0003, 0.25, 0.25], ["Te", "16e", 0.375, 0.375, 0.375], ["Te", "16e", 0.8747, 0.8747, 0.8747]], "relaxed_in": "r²SCAN+rVV10", "starting_structure": "an ordered model of a disordered alloy, made by putting other elements into a structure from the Materials Project or the Crystallography Open Database and relaxing it with the learned potential PET-OMat"}, "ground_state": {"method": "r²SCAN+rVV10", "program": "dft", "energy_above_hull_meV_per_atom": 2, "magnetic_order": "none"}, "notes_on_the_results": {"notes": ["Every transition is moved up by 0.41 eV, which makes the least direct gap 1.28 eV, as in HSE06. That is also its band gap.", "The transition across r²SCAN+rVV10's least direct gap, at Γ, is allowed: its Kane energy 2|p|²/m is 10.85 eV, as a mean over polarisations. That is summed over the 3 transitions within about 0.03 eV of the lowest.", "Up to 8 eV, the mean ε₂, smoothed, has peaks of 17 at 5.2 eV and 9.3 at 6.5 eV.", "Light of 589 nm lies above the direct gap, so the index there is the real part of a complex one, which we haven't tested and which can change fast with the wavelength. The index rises by 0.1997 from 656 to 486 nm, for an Abbe number of 10.4, which doesn't count, since the crystal absorbs at or near those wavelengths.", "Sunlight (AM1.5G) offers 36.4 mA/cm² above the band gap of 1.28 eV, of which a film 500 nm thick on a mirror, with no reflection at its front, absorbs 34.8. With only the radiative loss of a perfect absorber with that gap, a film's efficiency would be 31.4%.", "Spin–orbit coupling, which is left out, narrows the band gap by 0.30 eV, and may move the onsets by as much. The absorption at 589 nm could then be much stronger. A solar cell's efficiency could be far from this one.", "The remaining notes are on the crystal's structure and ground state.", "The ground state's band edges weren't searched for again with spin–orbit coupling, so its gap with that may be too wide."]}, "run_times": {"this_property": ["HSE06 single point with band energies (16 atoms, 3×3×3 k-mesh, bands at 1 k-point): 33 s on 16 vCPUs (AMD EPYC).", "r²SCAN+rVV10 single point with independent-particle optics, 2 runs (16 atoms, 4×4×4 k-mesh): 48 s (1 k-point for the optics, 27 empty bands) and 8.6 min (95 empty bands) on 4 vCPUs (AMD EPYC).", "Together these used 46 vCPU-minutes."]}}